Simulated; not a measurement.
{"material": "amorphous SiO₂/largely crystalline HfO₂ with an oxide layer of 50% Na and 50% Tc, at 10.9×10¹⁴ cations/cm²", "family": "thinner and thicker dipole layers between amorphous silica and largely crystalline hafnia", "design": {"dopant": "Na", "codopant": "Tc", "share": 50, "cations": 12}, "added_cations_1e14_per_cm2": {"Na": 5.44, "Tc": 5.44}, "method": "Learned potentials made this structure. NEP89 quenched the two films, and PET-MAD relaxed them, and then, with every mass set to 25 u, melted the middle of the stack at 5000 K, held it at 3200 K for 4.5 ps, cooled it to 1400 K in 9 ps and then to 100 K, and relaxed it. r²SCAN at 500 eV (PAW, Γ point, dipole correction) then relaxed it for up to 12 steps, towards 0.12 eV/Å. Atoms tagged 0 stayed where the potentials put them, and those tagged 2 moved as one body. The undoped stacks' and crystalline oxides' values were calculated beforehand in the DFT code, with the same PAW files. A threshold shift is the vacuum step of a blank, which is the same stack with a layer of HfO₂, less this stack's. In trials with Tc alone, at eight cations a cell, no chain of bonds joined the silica to the hafnia in 8 of 11 cells. The shift of such a cell is that of two separate faces with the oxide between them, and not of a bonded gate stack. The blank's layer has as many cations as this one. What HSE06 adds to the blank is taken from a blank with eight. No cell was tested for whether bonds still join the silica to the hafnia.", "check_against_measurements": "At this dose the method failed its check. With La, Al and Y, mean shifts from the blank were 0.37 V off, where predicting no shift gives 0.29, though the three came out in the measured order. From the stack with no layer, which wasn't the check's zero, they were 0.20 V off. The measured values were interpolated or scaled from other doses, and the other elements and quantities are unchecked at this one. No measured shift was compared for Na. No measured shift was compared for Tc.", "limits": "There is no silicon channel, gate metal or fixed charge, and the layer was put at the interface by hand. The potentials have no explicit long-range electrostatics. PET-MAD's energies favour large dipoles more than r²SCAN's do, so it probably exaggerates differences between layers. The slab's free faces can set its gap. The melt's height is fixed by an assumed volume for each oxide, which the added thickness mostly repeats.", "note": "This is one small glass. Its step scatters from glass to glass by 0.6 to 1.2 V, depending on the layer, so only the mean of many is a prediction. A state's shares are as the DFT code divides it among the atoms, and another division would give other shares.", "zero_of_the_shifts": "The blank only adds HfO₂ to HfO₂, which should shift nothing, yet its vacuum step lies 0.41 ± 0.05 V from that of the stack with no layer, for an unknown cause. So the zero of these shifts is unsure by about that much, and those from the blank were mostly more negative than the measured ones.", "left_out_of_the_mean_because": "the gap was under 0.2 eV", "r2SCAN": {"vacuum_step_hafnia_less_silica_eV": 0.488, "slab_gap_eV": 0.008, "highest_filled_state_shares": {"Si": 0.0, "O": 0.95, "Hf": 0.04, "Na": 0.0, "Tc": 0.01}, "lowest_empty_state_shares": {"Si": 0.02, "O": 0.48, "Hf": 0.0, "Na": 0.0, "Tc": 0.49}, "threshold_shift_V": -2.633, "largest_force_left_eV_per_angstrom": 0.114, "dopants": {"Na": {"effective_coordination_number": 4.06, "oxygen_bond_angstrom": 2.348, "share_of_its_oxygens_on_Si": 0.12, "share_of_its_oxygens_on_Hf": 0.52}, "Tc": {"effective_coordination_number": 4.01, "oxygen_bond_angstrom": 1.729, "share_of_its_oxygens_on_Si": 0.2, "share_of_its_oxygens_on_Hf": 0.2}}, "Si_O_Si_bridges": 45, "oxygens_on_one_Si": 6, "O_O_bonds": 0}, "structure_from_the_learned_potentials": {"cell_angstrom": [10.5, 10.5, 32.0], "elements": "Si O O Si O O Si O O O O O O O O O O O Si Si O Si O O O O Si Si O O Si O O Si Si O Si O Si Si O O O O Si Si O O O O O O O Si Si O O O Si Si Si O O Si O O O Si O O O Si O Hf Hf O Hf O O O Hf O O Hf O O O O O O Hf Hf Hf O O O O Hf O Hf Hf O O Hf Hf O O Hf O Hf Hf O Hf O Hf O Hf O O O O O Hf O O Hf O O O Hf O O O O O O O O O O O Hf O Hf O O Na Tc Tc O O O O Tc O Na Tc Na O O O O Na O O Tc O Na O O O O Tc O Na O O O O O", "tags": "110110010111001001101111011001000100010100000111100100100011011010001010111222122112212221121211222211121221122221121111221122121121211221221112111111111111111111111111111111111111", "positions_angstrom": [[4.437, 9.833, 11.485], [3.432, 6.656, 9.803], [6.627, 9.704, 5.378], [9.662, 1.809, 11.948], [7.686, 5.89, 12.703], [6.718, 4.893, 7.572], [4.509, 2.993, 8.285], [5.883, 2.928, 9.147], [7.6, 8.615, 7.67], [0.018, 0.808, 8.883], [5.422, 5.793, 11.384], [7.147, 9.822, 9.931], [5.556, 5.339, 5.235], [1.045, 4.351, 5.895], [4.319, 9.963, 9.88], [8.348, 3.036, 8.235], [1.243, 9.675, 5.509], [7.494, 4.748, 10.129], [0.325, 6.569, 13.274], [0.204, 8.68, 6.285], [4.504, 8.212, 11.745], [7.35, 10.192, 11.501], [3.168, 0.126, 12.135], [1.665, 9.802, 10.224], [4.457, 6.346, 7.354], [8.302, 0.955, 11.736], [4.77, 7.064, 10.604], [7.862, 9.688, 6.455], [9.864, 2.401, 6.198], [1.245, 10.474, 14.904], [4.021, 10.445, 8.394], [7.293, 3.114, 5.787], [2.915, 6.08, 5.262], [0.594, 2.198, 9.515], [3.371, 5.82, 8.417], [4.822, 3.277, 6.705], [7.117, 3.914, 8.816], [0.454, 0.795, 12.198], [1.555, 5.878, 6.151], [6.838, 5.022, 11.581], [3.652, 4.265, 8.834], [3.831, 10.454, 5.274], [1.917, 5.953, 7.732], [3.85, 1.557, 8.484], [6.113, 4.17, 6.233], [1.816, 0.521, 11.317], [5.759, 7.621, 9.448], [10.146, 7.094, 11.877], [5.838, 10.412, 12.088], [1.891, 1.73, 6.127], [5.171, 9.845, 7.413], [10.002, 2.703, 10.616], [8.015, 0.734, 6.943], [0.844, 2.901, 6.632], [9.087, 8.047, 11.167], [9.223, 9.119, 5.777], [2.683, 10.059, 7.559], [0.941, 3.118, 8.245], [0.345, 9.767, 9.264], [7.169, 8.36, 9.196], [2.395, 0.167, 6.072], [9.907, 5.321, 13.854], [8.035, 8.842, 12.185], [8.362, 2.306, 6.764], [9.78, 9.244, 10.341], [4.749, 7.971, 5.355], [0.517, 7.113, 5.894], [4.431, 6.442, 5.74], [8.196, 7.36, 9.997], [0.293, 8.938, 7.892], [1.934, 1.876, 10.407], [5.069, 9.499, 5.814], [10.004, 3.518, 19.381], [6.455, 2.207, 22.565], [9.574, 0.259, 21.213], [3.781, 9.058, 24.946], [4.899, 7.31, 25.235], [6.264, 0.307, 26.707], [2.472, 3.592, 22.727], [3.78, 5.564, 24.946], [4.896, 0.309, 25.232], [2.896, 2.273, 19.991], [1.471, 3.815, 17.908], [7.562, 9.052, 26.336], [3.781, 2.061, 24.944], [1.121, 7.228, 18.813], [9.032, 5.556, 24.947], [6.308, 2.053, 24.749], [8.706, 0.303, 26.757], [0.351, 2.022, 21.078], [0.944, 9.222, 18.813], [2.314, 9.057, 26.339], [0.781, 5.29, 19.114], [3.457, 3.811, 26.759], [2.519, 9.881, 19.72], [5.106, 3.745, 23.098], [8.706, 3.801, 26.756], [4.896, 3.812, 25.232], [8.711, 7.305, 26.763], [7.559, 2.052, 26.333], [9.29, 3.647, 21.357], [10.359, 2.172, 15.844], [2.496, 2.44, 15.003], [2.311, 2.059, 26.334], [3.925, 0.377, 20.744], [1.015, 3.809, 26.708], [9.033, 9.052, 24.946], [1.4, 1.92, 22.79], [7.353, 7.054, 22.076], [10.15, 7.304, 25.238], [10.146, 3.804, 25.233], [1.062, 9.048, 24.755], [7.561, 5.554, 26.336], [10.346, 0.435, 23.032], [6.258, 8.927, 22.523], [3.463, 7.311, 26.765], [1.099, 2.199, 19.098], [7.518, 4.109, 22.243], [4.406, 7.506, 18.164], [5.673, 0.363, 23.022], [6.31, 9.051, 24.751], [6.269, 7.305, 26.709], [3.668, 3.778, 21.245], [4.958, 5.315, 20.962], [6.265, 3.808, 26.707], [2.311, 5.56, 26.338], [9.863, 5.656, 20.756], [1.058, 2.053, 24.751], [10.368, 8.916, 20.549], [9.237, 7.502, 21.513], [6.309, 5.554, 24.75], [7.064, 9.662, 17.338], [1.059, 5.553, 24.753], [10.278, 3.63, 23.045], [6.67, 6.085, 17.212], [3.457, 0.31, 26.757], [9.031, 2.052, 24.943], [7.461, 4.525, 19.308], [1.02, 7.304, 26.714], [1.015, 0.309, 26.708], [8.108, 9.446, 21.77], [6.09, 5.583, 22.578], [5.058, 7.314, 23.131], [10.147, 0.303, 25.233], [2.24, 5.023, 20.408], [10.331, 0.511, 19.122], [3.823, 7.293, 20.38], [9.36, 8.756, 15.412], [3.463, 7.589, 16.75], [2.834, 0.661, 22.329], [9.449, 2.819, 13.192], [9.395, 5.637, 17.643], [7.688, 4.115, 15.197], [7.855, 5.94, 18.398], [7.018, 3.612, 12.404], [1.209, 5.559, 22.598], [1.385, 1.408, 15.778], [6.165, 7.624, 13.818], [10.486, 7.876, 14.325], [4.978, 0.278, 15.918], [8.901, 10.248, 14.795], [7.952, 7.354, 19.359], [8.872, 2.976, 17.378], [7.983, 7.776, 15.441], [5.179, 2.186, 21.011], [8.332, 4.287, 13.689], [4.484, 7.876, 15.408], [5.743, 3.066, 18.996], [10.171, 7.284, 23.118], [1.842, 0.994, 17.429], [5.026, 9.219, 21.02], [6.82, 1.964, 17.228], [5.966, 0.447, 17.279], [1.813, 6.179, 13.368], [1.813, 4.66, 15.046], [4.99, 0.524, 18.711], [10.029, 8.943, 16.992], [2.671, 6.098, 16.524], [2.308, 8.867, 16.97], [8.158, 1.79, 21.395]]}, "structure_after_r2SCAN": {"cell_angstrom": [10.5, 10.5, 32.0], "elements": "Si O O Si O O Si O O O O O O O O O O O Si Si O Si O O O O Si Si O O Si O O Si Si O Si O Si Si O O O O Si Si O O O O O O O Si Si O O O Si Si Si O O Si O O O Si O O O Si O Hf Hf O Hf O O O Hf O O Hf O O O O O O Hf Hf Hf O O O O Hf O Hf Hf O O Hf Hf O O Hf O Hf Hf O Hf O Hf O Hf O O O O O Hf O O Hf O O O Hf O O O O O O O O O O O Hf O Hf O O Na Tc Tc O O O O Tc O Na Tc Na O O O O Na O O Tc O Na O O O O Tc O Na O O O O O", "tags": "110110010111001001101111011001000100010100000111100100100011011010001010111222122112212221121211222211121221122221121111221122121121211221221112111111111111111111111111111111111111", "positions_angstrom": [[4.437, 9.844, 11.487], [3.421, 6.674, 9.788], [6.627, 9.704, 5.378], [9.666, 1.818, 11.929], [7.736, 5.925, 12.61], [6.718, 4.893, 7.572], [4.509, 2.993, 8.285], [5.882, 2.934, 9.147], [7.6, 8.615, 7.67], [0.041, 0.809, 8.859], [5.398, 5.795, 11.36], [7.151, 9.837, 9.914], [5.556, 5.339, 5.235], [1.045, 4.351, 5.895], [4.32, 9.968, 9.877], [8.348, 3.036, 8.235], [1.243, 9.675, 5.509], [7.497, 4.753, 10.122], [0.425, 6.548, 13.178], [0.204, 8.68, 6.285], [4.483, 8.225, 11.738], [7.358, 10.207, 11.483], [3.17, 0.136, 12.131], [1.665, 9.802, 10.228], [4.457, 6.346, 7.354], [8.296, 0.98, 11.721], [4.75, 7.085, 10.603], [7.862, 9.688, 6.455], [9.864, 2.401, 6.198], [1.39, 10.387, 14.767], [4.021, 10.445, 8.394], [7.293, 3.114, 5.787], [2.915, 6.08, 5.262], [0.606, 2.194, 9.512], [3.371, 5.82, 8.417], [4.822, 3.277, 6.705], [7.117, 3.914, 8.816], [0.448, 0.808, 12.183], [1.555, 5.878, 6.151], [6.816, 5.052, 11.555], [3.652, 4.265, 8.834], [3.831, 10.454, 5.274], [1.917, 5.953, 7.732], [3.85, 1.557, 8.484], [6.113, 4.17, 6.233], [1.819, 0.525, 11.32], [5.756, 7.632, 9.454], [10.188, 7.098, 11.815], [5.85, 10.412, 12.073], [1.891, 1.73, 6.127], [5.171, 9.845, 7.413], [9.997, 2.699, 10.587], [8.015, 0.734, 6.943], [0.844, 2.901, 6.632], [9.106, 8.051, 11.143], [9.223, 9.119, 5.777], [2.683, 10.059, 7.559], [0.941, 3.118, 8.245], [0.355, 9.773, 9.259], [7.166, 8.367, 9.198], [2.395, 0.167, 6.072], [9.903, 5.418, 13.845], [8.048, 8.851, 12.155], [8.362, 2.306, 6.764], [9.773, 9.262, 10.318], [4.749, 7.971, 5.355], [0.517, 7.113, 5.894], [4.431, 6.442, 5.74], [8.203, 7.369, 9.98], [0.293, 8.938, 7.892], [1.942, 1.87, 10.399], [5.069, 9.499, 5.814], [10.148, 3.453, 19.23], [6.681, 2.114, 22.391], [9.82, 0.179, 21.072], [4.062, 8.963, 24.774], [5.18, 7.214, 25.063], [6.545, 0.212, 26.535], [2.724, 3.509, 22.53], [4.061, 5.468, 24.774], [5.178, 0.213, 25.06], [3.117, 2.185, 19.747], [1.513, 3.757, 17.647], [7.843, 8.957, 26.164], [4.062, 1.965, 24.772], [1.256, 7.148, 18.592], [9.313, 5.46, 24.775], [6.589, 1.957, 24.577], [8.988, 0.207, 26.586], [0.58, 1.965, 20.915], [1.167, 9.139, 18.697], [2.595, 8.962, 26.168], [0.933, 5.235, 18.949], [3.738, 3.715, 26.587], [2.807, 9.746, 19.497], [5.355, 3.656, 22.929], [8.987, 3.706, 26.584], [5.177, 3.716, 25.06], [8.992, 7.209, 26.592], [7.84, 1.957, 26.161], [9.526, 3.566, 21.229], [10.448, 2.05, 15.69], [2.55, 2.406, 14.744], [2.592, 1.964, 26.163], [4.178, 0.302, 20.506], [1.296, 3.714, 26.536], [9.314, 8.957, 24.774], [1.665, 1.836, 22.607], [7.582, 6.96, 21.85], [10.432, 7.209, 25.066], [10.428, 3.709, 25.061], [1.343, 8.952, 24.583], [7.843, 5.458, 26.164], [10.622, 0.347, 22.875], [6.506, 8.842, 22.335], [3.744, 7.216, 26.594], [1.28, 2.151, 18.926], [7.739, 4.026, 22.039], [4.682, 7.683, 18.06], [5.915, 0.269, 22.873], [6.591, 8.955, 24.579], [6.55, 7.209, 26.537], [3.885, 3.677, 21.024], [5.16, 5.224, 20.78], [6.546, 3.712, 26.535], [2.592, 5.464, 26.166], [10.091, 5.586, 20.608], [1.339, 1.957, 24.579], [10.667, 8.851, 20.456], [9.48, 7.432, 21.358], [6.59, 5.459, 24.578], [7.417, 9.756, 17.092], [1.34, 5.458, 24.581], [10.531, 3.553, 22.903], [6.926, 6.405, 16.975], [3.738, 0.215, 26.585], [9.312, 1.956, 24.771], [7.575, 4.756, 19.082], [1.301, 7.208, 26.542], [1.297, 0.214, 26.536], [8.378, 9.359, 21.639], [6.318, 5.495, 22.382], [5.313, 7.23, 22.96], [10.428, 0.208, 25.061], [2.424, 4.879, 20.169], [10.588, 0.431, 18.971], [4.081, 7.248, 20.267], [9.658, 8.821, 15.214], [3.768, 7.671, 16.632], [3.092, 0.589, 22.095], [9.474, 2.882, 13.14], [9.587, 5.642, 17.42], [7.801, 4.171, 15.134], [8.08, 6.117, 18.168], [6.998, 3.68, 12.44], [1.456, 5.466, 22.408], [1.505, 1.36, 15.595], [6.432, 7.871, 13.843], [10.826, 7.913, 14.172], [5.434, 0.511, 15.639], [9.147, 10.278, 14.559], [8.344, 7.491, 19.159], [9.182, 3.256, 17.172], [8.326, 7.789, 15.209], [5.414, 2.093, 20.824], [8.39, 4.355, 13.608], [4.748, 8.093, 15.29], [6.132, 3.067, 18.93], [10.422, 7.191, 22.965], [2.057, 1.004, 17.22], [5.311, 9.176, 20.817], [7.205, 2.06, 17.163], [6.333, 0.556, 17.07], [1.851, 5.95, 13.182], [2.087, 4.64, 15.097], [5.278, 0.537, 18.45], [10.247, 9.003, 16.812], [3.142, 6.103, 16.392], [2.48, 8.816, 16.812], [8.399, 1.701, 21.266]]}, "run_times": ["melt and quench of 2 cells with the learned potential PET-MAD, 64 runs (180 atoms): 3,535 to 6,091 s each on 4 vCPUs (AMD EPYC).", "r²SCAN relaxation, 128 runs (180 atoms): 208 to 1,401 s each on 16 vCPUs (AMD EPYC, Intel Xeon).", "HSE06 single point (180 atoms): 2,008 s on 16 vCPUs (AMD EPYC)."]}